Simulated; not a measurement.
{"formula": "LiLa2Pt4Si3", "space_group": "P-4m2", "property": "relaxed structure and formation energy", "method": {"name": "r²SCAN", "program": "our DFT code", "known_error": "On alloys and other crystals with few anions or none in our tests, it missed measured formation enthalpies by 0.05 eV per atom and volumes by 1.5% on average. Its competing phases and elements may have used any of our builds. Put on one zero, their energies agreed within 0.13 meV per atom in nine of ten, but about one magnetic run in fifty ended in another state."}, "notes": ["A learned potential took the relaxation's first steps, and DFT finished it. No distortion of lower symmetry was looked for, except any that an order of spins or orbitals brings, so the crystal may be unstable against one.", "The values with spin–orbit coupling rest on a further run, with no atom moved. All the others leave it out. In our tests on six compounds, our DFT code and VASP differed by 0.01 eV per atom on average in the coupling's effect on the formation energy.", "The hull is built from a list of measured and predicted phases of these elements, in the same method. Most of those were relaxed by a learned potential and then loosely by DFT, which in a few left the potential's cell as it was.", "In our tests the cohesive energies of 22 transition metals missed by 0.4 eV per atom on average, and a compound carries its elements' errors in proportion.", "The states at the Fermi level are averaged over about 0.1 eV.", "A label such as Pt1 counts that element's sites, in the structure's order.", "Our list of phases has no other structure of this formula, so none was compared."], "structure": {"cell": {"a": 4.276, "c": 9.966}, "sites": [["Li", "1a", 0, 0, 0], ["La", "2g", 0, 0.5, 0.2436], ["Pt", "1c", 0.5, 0.5, 0.5], ["Pt", "1d", 0, 0, 0.5], ["Pt", "2g", 0, 0.5, 0.8711], ["Si", "1b", 0.5, 0.5, 0], ["Si", "2g", 0, 0.5, 0.6288]], "relaxed_in": "r²SCAN", "before_relaxation": {"source": "a calculated one from the Alexandria database", "space_group": "P-4m2", "cell": {"a": 4.3, "c": 9.972}, "sites": [["Li", "1a", 0, 0, 0], ["La", "2g", 0, 0.5, 0.244], ["Pt", "1c", 0.5, 0.5, 0.5], ["Pt", "1d", 0, 0, 0.5], ["Pt", "2g", 0, 0.5, 0.8712], ["Si", "1b", 0.5, 0.5, 0], ["Si", "2g", 0, 0.5, 0.6287]]}}, "values": {"formation_energy_eV_per_atom": -1.147, "energy_above_hull_meV_per_atom": 0, "cohesive_energy_eV_per_atom": 5.76, "band_gap_eV": 0.0, "states_at_fermi_level_per_eV_per_atom": 0.43, "unenhanced_sommerfeld_coefficient_mJ_per_K2_per_mol_of_atoms": 1.02, "density_g_per_cm3": 10.47, "volume_Å3_per_atom": 18.22, "magnetic_order": "none", "formation_energy_with_spin_orbit_eV_per_atom": -1.132, "band_gap_with_spin_orbit_eV": 0.0, "states_at_fermi_level_with_spin_orbit_per_eV_per_atom": 0.47, "dimensions_of_bonding": 3, "is_polar": false, "nearest_neighbours_Å": {"Pt–Si": 2.41, "Li–Pt": 2.49, "La–Pt": 3.23}, "neighbours": {"Li": "4 Pt at 2.49 Å, 4 Si at 3.02 Å and 4 La at 3.24 Å", "La": "8 Pt (4 at 3.23 and 4 at 3.33 Å), 2 Li at 3.24 Å and 6 Si (2 at 3.24 and 4 at 3.28 Å) [1 more Si at 3.84 Å]", "Pt1 and Pt2": "4 Si at 2.49 Å, 4 Pt at 3.02 Å and 4 La at 3.33 Å", "Pt3": "3 Si (1 at 2.41 and 2 at 2.49 Å), 2 Li at 2.49 Å and 4 La at 3.23 Å", "Si1": "4 Pt at 2.49 Å, 4 Li at 3.02 Å and 4 La at 3.24 Å", "Si2": "5 Pt (1 at 2.41 and 4 at 2.49 Å) and 4 La at 3.28 Å [1 more La at 3.84 Å]"}, "shortest_distances_of_other_pairs_Å": {"Si–Si": 3.97}, "lowest_mixture_of_other_formulas": [{"formula": "LaPt2Si2", "space_group": "P4/nmm", "share_of_atoms": 0.375, "formation_energy_eV_per_atom": -1.189, "structure_is_from": "the Materials Project"}, {"formula": "LaPtSi", "space_group": "I4_1md", "share_of_atoms": 0.225, "formation_energy_eV_per_atom": -1.249, "structure_is_from": "the Materials Project"}, {"formula": "LaPt2Si", "space_group": "Cmcm", "share_of_atoms": 0.2, "formation_energy_eV_per_atom": -1.232, "structure_is_from": "OQMD"}, {"formula": "Li4Pt3Si", "space_group": "R32", "share_of_atoms": 0.2, "formation_energy_eV_per_atom": -0.753, "structure_is_from": "the Materials Project"}], "energy_above_that_mixture_meV_per_atom": -23}, "notes_on_the_results": {"notes": ["The formation energy is relative to bcc Li, double hcp La, fcc Pt and diamond Si.", "The relaxed crystal is itself among the listed phases, one from Alexandria.", "No lower state came from starting with parallel or opposed spins."]}, "run_times": {"relaxation_and_ground_state": ["The learned potential PET-MAD, first guess at the structure, which DFT may not use (10 atoms): 9 s on 4 vCPUs (AMD EPYC).", "Our DFT code, r²SCAN single point, 9 runs (10 atoms): from 10 s (256 k-points, light settings) to 34 s (486 k-points) on 4 vCPUs (Intel Xeon), summing to 3.0 min.", "Our DFT code, r²SCAN single point, 3 runs (20 atoms, spin-polarised, light settings): from 16 s (98 k-points) to 32 s (128 k-points) on 16 vCPUs (Intel Xeon), summing to 72 s.", "Our DFT code, r²SCAN relaxation (10 atoms, 216 k-points, 5 steps): 14 s on 16 vCPUs (Intel Xeon).", "Our DFT code, r²SCAN single point with band energies (10 atoms, 256 k-points, bands at 126 k-points): 7 s on 16 vCPUs (AMD EPYC).", "Our DFT code, r²SCAN single point with density of states (10 atoms, 147 k-points, 1,176-point k-mesh for the density of states): 24 s on 4 vCPUs (Intel Xeon).", "Our DFT code, r²SCAN+SOC single point with density of states (10 atoms, 147 k-points, 1,176-point k-mesh for the density of states): 41 s on 16 vCPUs (Intel Xeon).", "Together these used 50 vCPU-minutes."]}}